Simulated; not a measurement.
{"formula": "Pa2GeS6", "space_group": "Pnnm", "property": "relaxed structure and formation energy", "method": {"name": "r²SCAN+rVV10", "program": "dft", "known_error": "On compounds of Pa to Cm in our tests, with or without rVV10, it missed over 50 measured formation enthalpies by 0.07 to 0.08 eV per atom and 147 volumes by 2.2% on average. Its competing phases and elements may have used any of our builds. Put on one zero, their energies agreed within 0.13 meV per atom in nine of ten, but about one magnetic run in fifty ended in another state."}, "notes": ["A learned potential took the relaxation's first steps, and DFT finished it. No distortion of lower symmetry was looked for, except any that an order of spins or orbitals brings, so the crystal may be unstable against one.", "The values with spin–orbit coupling rest on a further run, with no atom moved. All the others leave it out. With Pa to Cm we haven't tested the coupling's effect on the formation energy against measurement, and it can differ much between functionals and between programs.", "The hull is built from a list of measured and predicted phases of these elements, in the same method. Most of those were relaxed by a learned potential and then loosely by DFT, which in a few left the potential's cell as it was.", "In our tests the cohesive energies of Th to Cm missed by up to 1 eV per atom.", "A label such as S1 counts that element's sites, in the structure's order.", "Our list of phases has no other structure of this formula, so none was compared.", "Few compounds of Pa have been made, so a missing competing phase is likelier than usual.", "Protactinium has no stable isotope, so this crystal is radioactive.", "The gap in r²SCAN+rVV10 is typically 20 to 30% too narrow, by our tests.", "With spin–orbit coupling a gap in r²SCAN+rVV10 is usually too narrow, so it needn't be nearer the real one than the gap without."], "structure": {"cell": {"a": 5.982, "b": 6.757, "c": 11.316}, "sites": [["Pa", "4e", 0, 0, 0.1786], ["Ge", "2c", 0, 0.5, 0], ["S", "4g", 0.2199, 0.1629, 0], ["S", "8h", 0.2482, 0.6776, 0.1613]], "relaxed_in": "r²SCAN+rVV10", "before_relaxation": {"source": "a calculated one from the Alexandria database", "space_group": "Pnnm", "cell": {"a": 6.173, "b": 6.812, "c": 11.32}, "sites": [["Pa", "4e", 0, 0, 0.1799], ["Ge", "2c", 0, 0.5, 0], ["S", "4g", 0.2106, 0.1609, 0], ["S", "8h", 0.2425, 0.6794, 0.165]]}}, "values": {"formation_energy_eV_per_atom": -1.355, "energy_above_hull_meV_per_atom": 93, "cohesive_energy_eV_per_atom": 5.38, "band_gap_eV": 1.14, "gap_is_direct": false, "least_direct_gap_eV": 1.22, "density_g_per_cm3": 5.28, "volume_Å3_per_atom": 25.41, "magnetic_order": "none", "formation_energy_with_spin_orbit_eV_per_atom": -1.368, "band_gap_with_spin_orbit_eV": 0.97, "least_direct_gap_with_spin_orbit_eV": 0.99, "dimensions_of_bonding": 3, "is_polar": false, "nearest_neighbours_Å": {"Ge–S": 2.63, "Pa–S": 2.64}, "neighbours": {"Pa": "6 S (4 at 2.64 and 2 at 2.65 Å) [PaS₆ octahedron, angles 81 to 96°]", "Ge": "6 S (2 at 2.63 and 4 at 2.64 Å) [GeS₆ octahedron, angles 84 to 96°]", "S1": "1 Ge at 2.63 Å and 2 Pa at 2.65 Å", "S2": "1 Ge at 2.64 Å and 2 Pa at 2.64 Å"}, "shortest_distances_of_other_pairs_Å": {"Pa–Ge": 3.94}, "lowest_mixture_of_other_formulas": [{"formula": "Pa2S5", "space_group": "C2/c", "share_of_atoms": 0.778, "formation_energy_eV_per_atom": -1.776, "structure_is_from": "Alexandria"}, {"formula": "GeS2", "space_group": "I-42d", "share_of_atoms": 0.167, "formation_energy_eV_per_atom": -0.399, "structure_is_from": "the Materials Project"}, {"formula": "Ge", "share_of_atoms": 0.056}], "energy_above_that_mixture_meV_per_atom": 93}, "notes_on_the_results": {"notes": ["Through its 6 S, Pa shares edges with 1 Pa and 2 Ge, and corners with 4 Pa (Pa–S–Pa 130°) and 2 Ge. Through its 6 S, Ge shares edges with 4 Pa, and corners with 4 Pa.", "The formation energy is relative to tetragonal Pa, diamond Ge and orthorhombic S₈.", "No moments survive from a start with parallel spins.", "The band gap is indirect, from Γ to a point near k = (0.1, 0.12, 0.5). The least direct gap lies at Γ. Here k is in the reciprocal axes of the conventional cell."]}, "run_times": {"relaxation_and_ground_state": ["The learned potential PET-MAD, first guess at the structure, which DFT may not use (18 atoms): 13 s on 4 vCPUs (Intel Xeon).", "r²SCAN+rVV10 single point, 2 runs (18 atoms): 14 s (18 k-points) and 37 s (24 k-points, spin-polarised) on 4 vCPUs (Intel Xeon).", "r²SCAN+rVV10 single point (18 atoms, 90 k-points): 20 s on 16 vCPUs (Intel Xeon).", "r²SCAN+rVV10 relaxation (18 atoms, 24 k-points, 8 steps): 24 s on 16 vCPUs (Intel Xeon).", "r²SCAN+rVV10 single point with band energies, 2 runs (18 atoms, 24 k-points): 12 s (bands at 25 k-points) and 16 s (bands at 58 k-points) on 16 vCPUs (Intel Xeon).", "r²SCAN+rVV10 single point with band energies (18 atoms, 24 k-points, bands at 7 k-points): 20 s on 4 vCPUs (Intel Xeon).", "r²SCAN+rVV10+SOC single point with band energies, 2 runs (18 atoms, 18 k-points): 23 s (with a search for the band edges over many further k-points) and 26 s (bands at 15 k-points) on 16 vCPUs (Intel Xeon).", "Together these used 38 vCPU-minutes."]}}